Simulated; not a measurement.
{"formula": "GdPaMn4Si4", "space_group": "P4/mmm", "property": "magnetic ground state among collinear orders", "method": {"name": "r²SCAN", "program": "dft", "known_error": "On metals of V to Ni other than oxides and halides in our tests, it told rightly whether a magnet has a net moment or is an antiferromagnet in 82 of 96, made strong magnets' net moments 14% too large on average, and gave moments to 13 of 22 that have no magnetic order. Its competing phases and elements may have used any of our builds. Put on one zero, their energies agreed within 0.13 meV per atom in nine of ten, but about one magnetic run in fifty ended in another state."}, "notes": ["The moments are spins alone, and a site's is that within a sphere whose radius is about 0.4 of its atom's shortest bond.", "The values with spin–orbit coupling rest on a further run, with no atom moved and the spins started along c. All the others leave it out.", "The polarisation is averaged over about 0.1 eV.", "Moments that are too large can reverse the polarisation's sign, as they do in iron.", "Few compounds of Pa have been made, so a missing competing phase is likelier than usual.", "In our tests r²SCAN made most magnetic metals' net moments too large, a few by over half. A weak moment can be several times too large, and even a large one may not be real.", "DFT can miss strong correlation in the 5f bands of protactinium, so the real states at the Fermi level may be quite different.", "r²SCAN's large moments on Mn made several metals' volumes over 5% too large in our tests."], "caution": "Some of these results are doubtful; see the notes after them.", "values": {"magnetic_order": "ferrimagnetic", "kind_of_order_is_decided_in_this_method": false, "net_moment_μB_per_formula_unit": 7.41, "magnetisation_T": 0.52, "site_moments_μB": {"Gd": 7.14, "Mn": [3.23, -3.2]}, "spin_polarisation_at_fermi_level_percent": 0, "with_spin_orbit": {"sizes_of_spin_moments_μB": {"Gd": 7.11, "Mn": 3.21}, "net_spin_moment_μB_per_formula_unit": 7.4}, "without_it_on_the_same_k_points": {"sizes_of_spin_moments_μB": {"Gd": 7.13, "Mn": 3.21}, "net_spin_moment_μB_per_formula_unit": 7.43}, "list_of_orders": [{"order": "the ground state's order (spins opposed in all of the Mn–Mn pairs at 2.80 Å, none at 5.25 Å and half of the Gd–Mn pairs at 3.33 Å)", "energy_meV_per_magnetic_atom": -70}, {"order": "Gd opposed to Mn (spins opposed in none of the Mn–Mn pairs at 2.80 Å, none at 5.25 Å and all of the Gd–Mn pairs at 3.33 Å)", "energy_meV_per_magnetic_atom": -6.4}, {"order": "spins opposed in all of the Mn–Mn pairs at 2.80 Å, all at 5.25 Å and half of the Gd–Mn pairs at 3.33 Å", "energy_meV_per_magnetic_atom": -3.4}, {"order": "parallel spins on Gd and Mn with Pa opposed", "energy_meV_per_magnetic_atom": 0}]}, "structure": {"cell": {"a": 3.964, "c": 10.611}, "sites": [["Gd", "1a", 0, 0, 0], ["Pa", "1d", 0.5, 0.5, 0.5], ["Mn", "4i", 0, 0.5, 0.2525], ["Si", "2g", 0, 0, 0.3887], ["Si", "2h", 0.5, 0.5, 0.1162]], "relaxed_in": "r²SCAN", "starting_structure": "a calculated one, made by putting other elements into a structure from the Materials Project or the Crystallography Open Database and relaxing it with the learned potential PET-OMat"}, "ground_state": {"method": "r²SCAN", "program": "dft", "energy_above_hull_meV_per_atom": 0}, "notes_on_the_results": {"notes": ["By their coarse meshes of k-points, the list's energies can be several meV off.", "The magnetic order is undecided, since most of the net moment is that of Gd spins, alone or in chains or layers, on which the other spins' couplings largely cancel, and no order was obtained that differs only in that these alternate. The values are for the one that ends lowest. Mn spins are opposed in all of the Mn–Mn pairs at 2.80 Å and in none at 3.96 Å.", "This is the lowest state found from 27 collinear starts. The list's distances and energies, per Gd or Mn atom, are from rougher runs with fewer k-points, on one structure close to the final one. With the two compared states relaxed and with the full k-points, this state lies 35 meV per Gd or Mn atom below parallel spins. The list leaves out further states, from +8.8 up."]}}